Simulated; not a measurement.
{"formula": "Tl5BiS4", "space_group": "C2/m", "property": "electric field gradients and quadrupole couplings", "method": {"name": "r²SCAN+rVV10", "program": "dft", "known_error": "In our tests on 74 crystals, 83 quadrupole couplings of various elements lay typically 10% from the measured ones, and within 25% four times in five, though small ones can be far off."}, "notes": ["The gradients are for atoms at rest. Vzz is the tensor's principal value of largest size. A coupling is the size of eQVzz/h, for the isotope's tabulated quadrupole moment Q (Stone, IAEA, INDC(NDS)-0833, 2021, and for Bi arXiv:2503.19488). A site's number counts its element's sites in the structure's order. The gradients are calculated with harder PAW data than usual, which can change the gradients at elements other than Bi by about a tenth.", "Spin–orbit coupling is left out, which can move the gradients at and beside Tl and Bi. In our tests it moved some heavy elements' by next to nothing, and Bi's in Bi₂Se₃ by over half.", "The remaining notes are on the crystal's structure and ground state.", "Without spin–orbit coupling, the gap in r²SCAN+rVV10 of a compound of Pb, Bi or Po can be far wider than the real one, as it is in PbTe and Bi₂Te₃.", "With spin–orbit coupling a gap in r²SCAN+rVV10 is usually too narrow, so it needn't be nearer the real one than the gap without."], "caution": "Some of these results are doubtful; see the notes after them.", "values": {"sites": {"Tl1": {"Vzz_1e21_V_per_m2": 20.5, "asymmetry": 0.25}, "Tl2": {"Vzz_1e21_V_per_m2": -19.4, "asymmetry": 0.19}, "Tl3": {"Vzz_1e21_V_per_m2": 12.3, "asymmetry": 0.99}, "Bi": {"Vzz_1e21_V_per_m2": 2.05, "asymmetry": 0.12, "Vzz_axis": "at 21° to its shortest bond (to S)", "isotope": "209Bi", "quadrupole_coupling_size_MHz": 20.9, "highest_NQR_line_MHz": 3.48}, "S1": {"Vzz_1e21_V_per_m2": -0.84, "asymmetry": 0.99, "isotope": "33S", "quadrupole_coupling_size_MHz": 1.41, "highest_NQR_line_MHz": 0.815}, "S2": {"Vzz_1e21_V_per_m2": 1.47, "asymmetry": 0.95, "isotope": "33S", "quadrupole_coupling_size_MHz": 2.46, "highest_NQR_line_MHz": 1.4}}}, "structure": {"cell": {"a": 17.992, "b": 4.122, "c": 8.269, "beta": 111.9}, "sites": [["Tl", "2a", 0, 0, 0], ["Tl", "4i", 0.3014, 0, 0.1897], ["Tl", "4i", 0.3459, 0, 0.7121], ["Bi", "2c", 0, 0, 0.5], ["S", "4i", 0.1619, 0, 0.5354], ["S", "4i", 0.4664, 0, 0.2477]], "relaxed_in": "r²SCAN+rVV10", "starting_structure": "a calculated one from the Alexandria database"}, "ground_state": {"method": "r²SCAN+rVV10", "program": "dft", "energy_above_hull_meV_per_atom": 22, "magnetic_order": "none"}, "notes_on_the_results": {"notes": ["By Löwdin's projections, Bi's p orbital along the axis of Vzz holds 0.70 electrons, and the two across it 0.71 each on average. These counts move charge from anions to cations, so they compare only between sites with like neighbours, and to about 0.03 electron. In our tests an imbalance of under 0.2 electron followed the gradient poorly.", "Where the asymmetry is near 1, Vzz's sign and axis say little."]}, "run_times": {"this_property": ["r²SCAN+rVV10 single point with electric field gradients (10 atoms, 135 k-points, 800 eV cutoff): 31 s on 16 vCPUs (Intel Xeon).", "r²SCAN+rVV10 single point (10 atoms, 135 k-points): 17 s on 16 vCPUs (Intel Xeon).", "Together these used 13 vCPU-minutes."]}}